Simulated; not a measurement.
{"formula": "Sc7C2Bi3", "space_group": "Cmmm", "property": "electric field gradients and quadrupole couplings", "method": {"name": "r²SCAN", "program": "dft", "known_error": "In our tests on 74 crystals, none a known magnet or with a U, 83 quadrupole couplings lay typically 10% from the measured ones, but small ones can be far off, and in four salts with nearly degenerate d orbitals Fe's Mössbauer splittings were mostly 1.6 to 3 times too large."}, "notes": ["The gradients are for atoms at rest. Vzz is the tensor's principal value of largest size. A coupling is the size of eQVzz/h, for the isotope's tabulated quadrupole moment Q (Stone, IAEA, INDC(NDS)-0833, 2021, and for Bi arXiv:2503.19488). A site's number counts its element's sites in the structure's order. The gradients are calculated with harder PAW data than usual, which can change the gradients at elements other than Bi by about a tenth.", "Spin–orbit coupling is left out, which can move the gradients at and beside Bi. In our tests it moved some heavy elements' by next to nothing, and Bi's in Bi₂Se₃ by over half.", "The gradients are those of the magnetic state, whose order, uneven filling of the orbitals or slight distortion can give a site a gradient or an asymmetry that the structure's symmetry forbids. Where it makes a site's atoms differ, the largest is given. An NQR line leaves out the hyperfine field of that order, which would split it.", "The remaining notes are on the crystal's structure and ground state.", "r²SCAN can give a metal moments that are too large, or that the real one lacks, and can choose the wrong order."], "caution": "Some of these results are doubtful; see the notes after them.", "structure": {"cell": {"a": 4.541, "b": 23.884, "c": 4.5}, "sites": [["Sc", "2a", 0, 0, 0], ["Sc", "4i", 0, 0.1938, 0], ["Sc", "4i", 0, 0.4048, 0], ["Sc", "4j", 0, 0.096, 0.5], ["C", "4i", 0, 0.0958, 0], ["Bi", "2c", 0.5, 0, 0.5], ["Bi", "4j", 0, 0.3126, 0.5]], "relaxed_in": "r²SCAN", "starting_structure": "a calculated one from the Alexandria database"}, "values": {"sites": {"Sc1": {"Vzz_1e21_V_per_m2": -11.5, "asymmetry": 0.01, "isotope": "45Sc", "quadrupole_coupling_size_MHz": 61.4, "highest_NQR_line_MHz": 13.2}, "Sc2": {"Vzz_1e21_V_per_m2": -4.73, "asymmetry": 0.32, "isotope": "45Sc", "quadrupole_coupling_size_MHz": 25.2, "highest_NQR_line_MHz": 5.34}, "Sc3": {"Vzz_1e21_V_per_m2": -11.5, "asymmetry": 0.02, "isotope": "45Sc", "quadrupole_coupling_size_MHz": 61.4, "highest_NQR_line_MHz": 13.2}, "Sc4": {"Vzz_1e21_V_per_m2": -12.3, "asymmetry": 0.01, "isotope": "45Sc", "quadrupole_coupling_size_MHz": 65.4, "highest_NQR_line_MHz": 14.0}, "C": {"Vzz_1e21_V_per_m2": 0.43, "asymmetry": 0.69}, "Bi1": {"Vzz_1e21_V_per_m2": 2.99, "asymmetry": 0.56, "Vzz_axis": "along a", "isotope": "209Bi", "quadrupole_coupling_size_MHz": 30.5, "highest_NQR_line_MHz": 4.96}, "Bi2": {"Vzz_1e21_V_per_m2": -6.52, "asymmetry": 0.73, "Vzz_axis": "along a", "isotope": "209Bi", "quadrupole_coupling_size_MHz": 66.5, "highest_NQR_line_MHz": 10.6}}}, "ground_state": {"method": "r²SCAN", "program": "dft", "energy_above_hull_meV_per_atom": 47, "magnetic_order": "antiferromagnetic"}, "notes_on_the_results": {"notes": ["At Bi1, a coarser mesh of k-points changes the gradient by 6%.", "By Löwdin's projections, Bi1's p orbital along the axis of Vzz holds 1.33 electrons, and the two across it 1.33 each on average; Bi2's p orbital along the axis of Vzz holds 1.32 electrons, and the two across it 1.31 each on average. These counts move charge from anions to cations, so they compare only between sites with like neighbours, and to about 0.03 electron. In our tests an imbalance of under 0.2 electron followed the gradient poorly.", "At Sc1, Sc2, Sc3, Sc4 and C, a coarser mesh of k-points may change the gradient by up to a quarter, or by 0.04 × 10²¹ V/m² where it is small."]}, "run_times": {"this_property": ["r²SCAN single point with electric field gradients, 2 runs (24 atoms, spin-polarised, 800 eV cutoff): 5.1 min (216 k-points) and 23 min (396 k-points) on 16 vCPUs (AMD EPYC).", "r²SCAN single point (24 atoms, 216 k-points, spin-polarised): 83 s on 16 vCPUs (AMD EPYC).", "Together these used 7.7 vCPU-hours."]}}